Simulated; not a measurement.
{"formula": "SnP2O7", "space_group": "P2_1/c", "property": "lattice thermal conductivity", "of": {"temperature_K": 300}, "method": {"name": "the phonons' Boltzmann equation with three-phonon, four-phonon and isotope scattering, and wave-like tunnelling between branches, on forces from r²SCAN", "program": "The DFT code, phono3py 4.13 and FourPhonon 1.3, with our own scripts for the force constants", "known_error": "In our test of r²SCAN near 300 K on 44 crystals that are bonded in three dimensions, it lay typically 13% above single crystals' measured values and 50% above polycrystals', and one in ten was off by a factor of 2."}, "notes": ["The crystal is taken as perfectly ordered, and any mixing of its elements on one kind of site, as in a solid solution, would usually lower the conductivity, and greatly if their masses differ widely.", "The conductivity is a mean over directions, for the perfect lattice as it is at 0 K, whether or not that survives to this temperature.", "The force constants were fitted to the forces in 70 randomly displaced supercells, with Born charges found by perturbation theory with r²SCAN.", "The strongest bonds set the cubic forces' share, which says little of a loosely held atom.", "The carriers' medians are weighted by the heat that each mode carries, and that of the free path needn't be the product of the other two. These medians follow whichever modes still carry the heat, so more scattering can raise them.", "Branches are counted from the lowest at each wavevector.", "The phonons' mesh has 105 wavevectors, and a listed mode's share of the heat is that of all its equivalent wavevectors together. The modes nearest Γ also stand for the longer waves that the mesh misses, so their shares, and those of the lowest frequencies, depend on the mesh. The four-phonon rates are sampled at random, so the lifetime and share of a mode that is scattered mostly that way can be far off.", "Tunnelling between branches is in the conductivity, and is left out of the shares of the heat and of the medians.", "An element's sites are numbered in the order in which the structure lists them.", "Wavevectors q are in the reciprocal axes of the conventional cell.", "The values leave out spin–orbit coupling.", "The remaining notes are on the crystal's structure and ground state.", "The gap in r²SCAN is typically 20 to 30% too narrow, by our tests."], "caution": "Some of these results are doubtful; see the notes after them.", "values": {"conductivity_W_per_m_K": 2.4, "conductivity_by_axis_W_per_m_K": {"a": 2.5, "b": 2.6, "c": 2.3}, "principal_conductivities_W_per_m_K": [1.9, 2.6, 2.7], "isotopically_pure_conductivity_W_per_m_K": 2.4, "conductivity_in_100_nm_grains_W_per_m_K": 2.0, "conductivity_by_axis_within_one_100_nm_grain_W_per_m_K": {"a": 2.1, "b": 2.1, "c": 2.1}, "frequency_below_which_heat_is_carried_in_100_nm_grains_cm-1": {"50%": 83, "90%": 325}, "percent_of_heat_by_the_lowest_three_branches_in_100_nm_grains": 40, "lattice_thermal_diffusivity_mm2_per_s": 1.2, "isochoric_heat_capacity_MJ_per_m3_K": 1.91, "heat_carriers": {"median_free_path_nm": 7.6, "median_speed_km_per_s": 2.6, "median_lifetime_ps": 3.1, "percent_of_heat_capacity_that_carries_half_the_heat": 2.1}, "frequency_below_which_heat_is_carried_cm-1": {"50%": 72, "90%": 270}, "percent_of_heat_by_frequency_cm-1": {"0 to 50": 34, "50 to 100": 31, "100 to 150": 16, "150 to 200": 4, "200 to 250": 4, "250 to 300": 2, "300 to 350": 2, "350 to 400": 1, "400 to 450": 1, "450 to 500": 2, "over 500": 3}, "percent_of_heat_by_branch": {"1": 16, "2": 24, "3": 8, "4": 4, "5": 5, "6": 3, "7 to 120": 40}, "modes_that_carry_the_most_heat": [{"branch": 2, "at": "q = (0, 1/7, 0)", "equivalent_wavevectors": 2, "frequency_cm-1": 36, "speed_km_per_s": 3.8, "lifetime_ps": 28, "percent_of_heat": 6.7}, {"branch": 2, "at": "q = (1/5, 1/7, −1/3)", "equivalent_wavevectors": 4, "frequency_cm-1": 42, "speed_km_per_s": 2.9, "lifetime_ps": 19, "percent_of_heat": 4.0}, {"branch": 2, "at": "q = (1/5, 0, −1/3)", "equivalent_wavevectors": 2, "frequency_cm-1": 35, "speed_km_per_s": 3.6, "lifetime_ps": 20, "percent_of_heat": 3.7}, {"branch": 1, "at": "q = (1/5, 0, −1/3)", "equivalent_wavevectors": 2, "frequency_cm-1": 29, "speed_km_per_s": 3.3, "lifetime_ps": 15, "percent_of_heat": 2.2}, {"branch": 1, "at": "q = (0, 1/7, 0)", "equivalent_wavevectors": 2, "frequency_cm-1": 25, "speed_km_per_s": 2.8, "lifetime_ps": 16, "percent_of_heat": 2.0}, {"branch": 1, "at": "q = (1/5, 0, 0)", "equivalent_wavevectors": 2, "frequency_cm-1": 24, "speed_km_per_s": 2.9, "lifetime_ps": 18, "percent_of_heat": 2.0}, {"branch": 1, "at": "q = (2/5, 1/7, −1/3)", "equivalent_wavevectors": 4, "frequency_cm-1": 53, "speed_km_per_s": 2.8, "lifetime_ps": 11, "percent_of_heat": 1.7}, {"branch": 2, "at": "q = (1/5, 1/7, 0)", "equivalent_wavevectors": 4, "frequency_cm-1": 42, "speed_km_per_s": 3.0, "lifetime_ps": 7.0, "percent_of_heat": 1.5}], "heat_capacity_weighted_anharmonic_linewidth_percent_of_frequency": 2.6, "cubic_forces_at_classical_thermal_displacements_percent_of_harmonic": 13, "four_phonon_percent_of_heat_carrying_phonons_scattering": 29, "tunnelling_percent_of_conductivity": 21}, "structure": {"cell": {"a": 8.698, "b": 5.074, "c": 13.637, "beta": 114.6}, "sites": [["Sn", "4e", 0.2359, 0.2458, 0.4773], ["P", "4e", 0.1803, 0.742, 0.1196], ["P", "4e", 0.34, 0.7465, 0.3628], ["O", "4e", 0.011, 0.6676, 0.6149], ["O", "4e", 0.1747, 0.0452, 0.586], ["O", "4e", 0.2157, 0.57, 0.8808], ["O", "4e", 0.2538, 0.5848, 0.5598], ["O", "4e", 0.3082, 0.0418, 0.8776], ["O", "4e", 0.3135, 0.7288, 0.7409], ["O", "4e", 0.4797, 0.1645, 0.5752]], "relaxed_in": "r²SCAN", "starting_structure": "a calculated one from the Materials Project"}, "ground_state": {"method": "r²SCAN", "program": "dft", "energy_above_hull_meV_per_atom": 0, "magnetic_order": "none"}, "notes_on_the_results": {"notes": ["The direction of the lowest principal value lies 23° from the normal to a and b.", "The conductivity would be 63% higher without four-phonon scattering, and unchanged in the relaxation-time approximation. The rise without four-phonon scattering is more than those collisions' share suggests, partly since it rests on modes with little other scattering, which are sampled coarsely.", "Our own correction for the longest sound waves, which phono3py's mesh samples poorly, gives 11% of the conductivity.", "The grains' walls are taken to scatter every phonon. The conductivity in grains includes 0.49 W/(m K) of tunnelling, which was calculated again with the walls' scattering added to the modes' widths. The values by axis within one grain include tunnelling.", "Tunnelling isn't calculated again for the mean values without four-phonon scattering and with one isotope of each element, but is held at 0.49 W/(m K).", "By the fitted force constants, the lowest optical mode at Γ is 55 cm⁻¹, moving the atoms mostly along a, with 49% of its kinetic energy on O (15% on O7), 34% on Sn and 17% on P; and the lowest mode of the waves that double the cell, at q = (0, 0, 1/2), is 32 cm⁻¹, with 48% of its kinetic energy on O, 34% on Sn and 18% on P. Under 40 cm⁻¹ the fit can be off by tens of cm⁻¹, and can hide a weak instability. A mode can be low because its atoms are heavy, so these shares needn't show which atom is held most loosely.", "A separate calculation of its harmonic spectrum, by frozen waves, found no imaginary mode at its own wavevectors."]}, "run_times": {"this_property": ["Drawing of randomly displaced supercells: 5 s on 4 vCPUs (Intel Xeon).", "r²SCAN single point, 74 runs: from 5 s (120 atoms, 2 k-points) to 62 s (200 atoms, 4 k-points) on 16 vCPUs, summing to 27 min.", "r²SCAN DFPT permittivity and Born charges with their ground state (40 atoms, 18 k-points, further k-points of its own for the field's response): 69 s on 16 vCPUs (Intel Xeon).", "phono3py and FourPhonon, phonon Boltzmann transport with three-phonon scattering and randomly sampled four-phonon processes, after a fit of force constants to given forces (40 atoms, 105 three-phonon q-points): 15 min on 16 vCPUs (AMD EPYC).", "Together these used 11 vCPU-hours."]}}